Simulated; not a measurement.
{"formula": "ZrFe5Si3", "space_group": "P4/mmm", "property": "orbital make-up of the electronic states", "method": {"name": "r²SCAN, with Löwdin's projections of the states", "program": "our DFT code", "known_error": "In our tests on 61 crystals, our DFT code and VASP agreed within 0.05 eV on a centre and 1 point on a share nine times in ten, but another choice of orbitals often changes a share by 10 to 60% of itself, and typically moves a centre by 0.1 eV, or by 0.3 for an early metal's d and 0.7 for a metal's p."}, "notes": ["Our DFT code projects the states on free atoms' orbitals, made orthogonal by Löwdin's method, and our own script averages over energy, so counts and shares are approximate.", "A shell's centre is the mean energy of the middle 80% of its filled states, over all its element's atoms, and its marks are the means around their 10% and 90% points. Its count includes its share of the bonds, so a formally empty shell has one too.", "Energies are from the Fermi level, and states are counted down to −12 eV, or −17 for Zr 4d and Si 3p. A shell may have gaps between its marks, so its centre is a mean and needn't be a level. Weight in a distant band can pull a mark far out, and the centre too.", "Densities of states are of both spins, and are converged to about 5%, except beside narrow peaks and in dips. Those at the Fermi level are averaged over about 0.1 eV, so beside a steep edge they take in its tail.", "The rest of the states lies in shells that aren't named, such as most elements' outer s, or in no orbital, as between the atoms. Most metals' empty p shells aren't projected on, so their neighbours' counts and shares take in part of that weight.", "The remaining notes are on the crystal's structure and ground state.", "r²SCAN puts the magnetic metals Cr, Fe and Co too low in energy beside many of their compounds, so one that has been made can seem unstable, most of all where that element is among its competing phases.", "r²SCAN can give a metal moments that are too large, or that the real one lacks, and can choose the wrong order."], "caution": "The crystal's structure or ground state is in some doubt; see the notes after the results.", "values": {"filled_shells": {"Zr 4d": {"electrons_per_atom": 3.3, "centre_eV": -2.57, "lower_mark_eV": -7.1, "upper_mark_eV": -0.5}, "Fe 3d": {"electrons_per_atom": 6.8, "centre_eV": -2.87, "lower_mark_eV": -5.0, "upper_mark_eV": -0.9}, "Si 3p": {"electrons_per_atom": 3.2, "centre_eV": -4.31, "lower_mark_eV": -7.1, "upper_mark_eV": -1.5}}, "states_at_the_fermi_level_per_eV_per_atom": 0.42, "mean_states_per_eV_per_atom_in_ranges_from_the_fermi_level": {"−1.5 to 0 eV": 0.67, "−0.3 to 0 eV": 0.41, "0 to 0.3 eV": 0.49, "0 to 1.5 eV": 0.68}, "shares_at_the_fermi_level_percent": {"Fe 3d": 62, "Zr 4d": 17, "Si 3p": 12, "the rest": 9}, "states_at_the_fermi_level_per_eV_per_atom_of_its_element": {"Zr 4d": 0.64, "Fe 3d": 0.46, "Si 3p": 0.15}}, "structure": {"cell": {"a": 3.662, "c": 8.728}, "sites": [["Zr", "1a", 0, 0, 0], ["Fe", "1d", 0.5, 0.5, 0.5], ["Fe", "4i", 0, 0.5, 0.3021], ["Si", "1b", 0, 0, 0.5], ["Si", "2h", 0.5, 0.5, 0.1337]], "relaxed_in": "r²SCAN", "starting_structure": "a calculated one, made by putting other elements into a structure from the Materials Project or the Crystallography Open Database and relaxing it with the learned potential PET-OMat"}, "ground_state": {"method": "r²SCAN", "program": "our DFT code", "energy_above_hull_meV_per_atom": 13, "magnetic_order": "antiferromagnetic"}, "notes_on_the_results": {"notes": ["Within 1.5 eV of the Fermi level the density of states, per eV and atom and averaged over about 0.1 eV, is highest (1.07) at +1.45 eV. Within 1.5 eV of the Fermi level it is lowest (0.40) at −0.10 eV.", "The remaining notes are on the crystal's structure and ground state.", "The crystal's relaxation moved far from the starting structure."]}, "run_times": {"this_property": ["Our DFT code, r²SCAN single point with density of states (18 atoms, 300 k-points, 1,296-point k-mesh for the density of states, spin-polarised): 57 s on 16 vCPUs (AMD EPYC)."]}}